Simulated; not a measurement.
{"formula": "LaMnCoP2", "space_group": "I-4m2", "property": "magnetic ordering temperature, exchange couplings and magnons", "method": {"name": "r²SCAN linear response, with a classical Monte Carlo", "program": "The DFT code and UppASD 6.0.2"}, "notes": ["The spins are turned slightly, with all the electrons free to relax, and the energy is mapped on E = −Σ J e·e over pairs of unit vectors, so a positive J favours parallel spins.", "The Curie–Weiss temperature is much rougher than an ordering temperature, and can have the wrong sign where couplings compete.", "A coupling's neighbours are the number of such pairs that an atom of its first site has, on average.", "The remaining notes are on the crystal's structure and ground state.", "r²SCAN puts the magnetic metals Cr, Fe and Co too low in energy beside many of their compounds, so one that has been made can seem unstable, most of all where that element is among its competing phases.", "r²SCAN can give a metal moments that are too large, or that the real one lacks, and can choose the wrong order."], "caution": "Some of these results are doubtful; see the notes after them.", "structure": {"cell": {"a": 3.826, "c": 11.583}, "sites": [["La", "2a", 0, 0, 0], ["Mn", "2c", 0, 0.5, 0.25], ["Co", "2d", 0, 0.5, 0.75], ["P", "4e", 0, 0, 0.3588]], "relaxed_in": "r²SCAN", "starting_structure": "a calculated one from the Open Quantum Materials Database"}, "values": {"neel_temperature_K": 249, "mean_field_temperature_K": 367, "curie_weiss_temperature_K": -757, "model_keeps_the_order": true, "magnon_bandwidth_meV": 355, "fastest_magnon_speed_km_per_s": 50, "slowest_magnon_speed_km_per_s": 32, "mean_spins_with_what_they_induce_μB": {"Mn": 3.05, "Co": 1.25}, "chief_couplings": [{"pair": "Mn–Co", "distance_Å": 2.71, "neighbours": 2, "spins": "opposed", "J_meV": -48.7}, {"pair": "Mn–Co", "distance_Å": 2.71, "neighbours": 2, "spins": "parallel", "J_meV": 21.7}, {"pair": "Mn–Co", "distance_Å": 5.79, "neighbours": 2, "spins": "opposed", "J_meV": -8.0}, {"pair": "Mn–Co", "distance_Å": 6.05, "neighbours": 4, "spins": "parallel", "J_meV": -1.9}, {"pair": "Mn–Co", "distance_Å": 6.05, "neighbours": 4, "spins": "opposed", "J_meV": -1.2}, {"pair": "Mn–Mn", "distance_Å": 3.83, "neighbours": 4, "spins": "opposed", "J_meV": -28.9}, {"pair": "Mn–Mn", "distance_Å": 5.41, "neighbours": 2, "spins": "parallel", "J_meV": -23.0}, {"pair": "Mn–Mn", "distance_Å": 5.41, "neighbours": 2, "spins": "parallel", "J_meV": -8.1}, {"pair": "Co–Co", "distance_Å": 3.83, "neighbours": 4, "spins": "opposed", "J_meV": -14.7}, {"pair": "Co–Co", "distance_Å": 5.41, "neighbours": 2, "spins": "parallel", "J_meV": 4.5}, {"pair": "Co–Co", "distance_Å": 5.41, "neighbours": 2, "spins": "parallel", "J_meV": 1.1}]}, "ground_state": {"method": "r²SCAN", "program": "dft", "energy_above_hull_meV_per_atom": 133, "magnetic_order": "antiferromagnetic"}, "notes_on_the_results": {"notes": ["In this calculation it is a metal.", "All of one atom's couplings add up to: Mn +211, Co +207 meV. In such a sum each counts as positive where it favours this order. The model fades them out between 12 and 24 Å, and each sum is of the faded ones, though the chief couplings are given whole. Pairs that the crystal's symmetry relates have different couplings in this order, which no Heisenberg model on a rigid lattice would give. One cause may be that the order strains the cell, so that the pairs' lengths differ from those listed by up to 0.03 Å. The couplings are therefore averaged for all but the magnons, and then add up to: Mn +83.3, Co +103 meV. In the model, parallel spins lie 132 meV per spin above this order, with the structure held.", "In the model this order is stable against every small turn, so no spiral, canting or other order lies lower.", "Couplings that oppose this order cancel 48% of those that favour it. The Monte Carlo's figure is sensitive to errors in that share.", "The magnons are from linear spin-wave theory without anisotropy. The higher magnons would be broadened by the electrons' spin flips.", "The response is on a k-mesh of 675 points, with a smearing of 0.1 eV.", "A metal's distant couplings converge slowly. In our test on 142 metals of up to 16 atoms, by the force theorem, a k-mesh 1.5 times as fine, with the couplings faded out by 36 Å, changed the mean-field temperature by a median 1%. It changed those stiffnesses and magnon speeds that we would give as values by a median 3%, and one in ten by over 14%, and it reversed the order's stability against small turns in 9 of the metals.", "The remaining notes are on the crystal's structure and ground state.", "In its magnetic order, a distortion strains the crystal by up to 0.6%, which is averaged out in the structure that is given."]}, "run_times": {"this_property": ["r²SCAN single point (10 atoms, 96 k-points, spin-polarised, light settings): 11 s on 4 vCPUs (AMD EPYC).", "r²SCAN single point with exchange couplings (10 atoms, 675 k-points, spin-polarised): 13 min on 16 vCPUs (Intel Xeon).", "UppASD, classical Heisenberg Monte Carlo temperature scan with the model's ground state and spin waves (4 spins and 2,736 couplings per cell, supercells of some thousands of spins): 4.0 min on 4 vCPUs (AMD EPYC).", "Together these used 3.8 vCPU-hours."]}}